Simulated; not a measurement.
{"formula": "CaPdH3", "space_group": "Pm-3m", "property": "plasma frequency and Fermi velocity", "method": {"name": "r²SCAN", "program": "The DFT code and BoltzTraP2 26.3.1", "known_error": "In our tests on 28 metals, its plasma frequencies missed the measured ones by 13% in the median and were mostly too high, most of all in the magnets Fe and FeSn, at 1.7 and 2.6 times the measured."}, "notes": ["BoltzTraP2 interpolated the bands from 146 irreducible k-points. The sums over the Fermi surface are at 300 K, without spin–orbit coupling. The plasma frequency is Drude's, unscreened. All electrons are taken to have one mean free path λ, which isn't calculated. Correlations that make electrons heavier are left out."], "values": {"plasma_frequency_eV": 5.74, "rms_fermi_velocity_1e5_m_per_s": 10.1, "resistivity_times_mean_free_path_1e-16_ohm_m2": 15.1}, "structure": {"cell": {"a": 3.7}, "sites": [["Ca", "1a", 0, 0, 0], ["Pd", "1b", 0.5, 0.5, 0.5], ["H", "3c", 0, 0.5, 0.5]], "relaxed_in": "r²SCAN", "starting_structure": "a calculated one from the Materials Project"}, "ground_state": {"method": "r²SCAN", "program": "dft", "energy_above_hull_meV_per_atom": 0, "magnetic_order": "none"}, "notes_on_the_results": {"notes": ["On their own k-mesh, these sums have 0.12 states per eV and atom at the Fermi level."]}, "run_times": {"this_property": ["r²SCAN single point with band energies, 3 runs (5 atoms, 864 k-points): from 3 s (bands at 70 k-points) to 5 s (bands at 320 k-points) on 4 vCPUs (AMD EPYC), summing to 12 s.", "BoltzTraP2, band interpolation and Boltzmann transport, 2 runs (5 atoms, 2 bands): 4 s (70 irreducible k-points) and 5 s (146 irreducible k-points) on 4 vCPUs (AMD EPYC).", "Together these used 84 vCPU-seconds."]}}